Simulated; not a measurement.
{"formula": "Li2CeBiSe4", "space_group": "P2/m", "property": "relaxed structure and formation energy", "method": {"name": "r²SCAN", "program": "dft", "known_error": "On compounds other than oxides and halides in our tests, it missed measured formation enthalpies by 0.06 eV per atom and volumes by 1.6% on average. Its competing phases and elements may have used any of our builds. Put on one zero, their energies agreed within 0.13 meV per atom in nine of ten, but about one magnetic run in fifty ended in another state."}, "notes": ["A learned potential took the relaxation's first steps, and DFT finished it. No distortion of lower symmetry was looked for, except any that an order of spins or orbitals brings, so the crystal may be unstable against one.", "Without spin–orbit coupling, which lowers free atoms of Tl, Pb, Bi and Po, the cohesive energy is too high.", "A label such as Li1 counts that element's sites, in the structure's order.", "The formation energy is relative to bcc Li, fcc Ce, rhombohedral Bi and trigonal Se.", "r²SCAN leaves the 4f electron of trivalent Ce at the Fermi level, which can make an insulator a metal. A partly filled 4f shell has several states in r²SCAN, and a calculation can end in one that is up to 0.1 eV per atom above the lowest.", "Beside the open 4f shell of trivalent Ce, Eu or Yb, the gap in r²SCAN usually opens at the 4f levels, and was 4 to 8 times too narrow in our tests on five oxides.", "r²SCAN can choose the wrong magnetic order, or give one to a crystal that really has none.", "The moment on Ce is the spin alone, without the orbital moment, which opposes the spin and is usually larger."], "caution": "Some of these results are doubtful; see the notes after them.", "values": {"formation_energy_eV_per_atom": -1.372, "cohesive_energy_eV_per_atom": 3.81, "band_gap_eV": 0.72, "gap_is_direct": false, "least_direct_gap_eV": 0.74, "density_g_per_cm3": 5.66, "volume_Å3_per_atom": 24.9, "magnetic_order": "antiferromagnetic", "kind_of_order_is_decided_in_this_method": false, "net_moment_μB_per_formula_unit": 0.0, "dimensions_of_bonding": 3, "is_polar": false, "nearest_neighbours_Å": {"Li–Se": 2.86, "Bi–Se": 2.94, "Ce–Se": 2.97}, "neighbours": {"Li1": "6 Se (4 at 2.89 and 2 at 2.90 Å) [LiSe₆ octahedron, angles 86 to 94°]", "Li2": "6 Se (2 at 2.86 and 4 at 2.88 Å) [LiSe₆ octahedron, angles 87 to 93°]", "Ce": "6 Se (4 at 2.97 and 2 at 2.98 Å) [CeSe₆ octahedron]", "Bi": "6 Se (2 at 2.94 and 4 at 2.96 Å) [BiSe₆ octahedron]", "Se1": "3 Li (2 at 2.88 and 1 at 2.90 Å), 1 Bi at 2.94 Å and 2 Ce at 2.97 Å", "Se2": "3 Li (1 at 2.86 and 2 at 2.89 Å), 2 Bi at 2.96 Å and 1 Ce at 2.98 Å"}}, "structure": {"cell": {"a": 6.998, "b": 4.188, "c": 7.242, "beta": 110.21}, "sites": [["Li", "1a", 0, 0, 0], ["Li", "1f", 0, 0.5, 0.5], ["Ce", "1e", 0.5, 0.5, 0], ["Bi", "1g", 0.5, 0, 0.5], ["Se", "2m", 0.24, 0, 0.7438], ["Se", "2n", 0.2384, 0.5, 0.2494]], "relaxed_in": "r²SCAN", "before_relaxation": {"source": "a calculated one from the Alexandria database", "space_group": "P2/m", "cell": {"a": 6.967, "b": 4.206, "c": 7.243, "beta": 110.25}, "sites": [["Li", "1a", 0, 0, 0], ["Li", "1f", 0, 0.5, 0.5], ["Ce", "1e", 0.5, 0.5, 0], ["Bi", "1g", 0.5, 0, 0.5], ["Se", "2m", 0.2391, 0, 0.7473], ["Se", "2n", 0.2366, 0.5, 0.2473]]}}, "notes_on_the_results": {"notes": ["The lowest orders that were compared lie within 1 meV per magnetic atom of each other, so in this method the crystal would order only below about 10 K, if at all, unless other pairs of spins couple more strongly.", "Through its 6 Se, Li1 shares edges with 6 Li, 4 Ce and 2 Bi, and corners with 6 Bi. Through its 6 Se, Li2 shares edges with 6 Li, 2 Ce and 4 Bi, and corners with 6 Ce. Through its 6 Se, Ce shares edges with 6 Li, 2 Ce and 4 Bi, and corners with 6 Li. Through its 6 Se, Bi shares edges with 6 Li, 4 Ce and 2 Bi, and corners with 6 Li.", "No energy above the hull was calculated in this method.", "The magnetic order is undecided, since the lowest states are too close to rank with confidence.", "Its gap is called direct or indirect in the zone of the magnetic cell, which is twice as large as the crystal's primitive cell and folds its bands. The calculation leaves out spin–orbit coupling, which may narrow or close its gap. In our tests on 266 insulators with bismuth, it took 0.45 eV off the gap in the median, and up to 1.7.", "The f electrons can settle in several states here, and a plain start needn't reach the lowest. So after a first relaxation and search of the magnetic orders, the DFT code searched for it, on coarse settings and with no symmetry imposed. The r²SCAN structure and order were then found again, starting from that search's orbitals. A lower state may still exist, as in a larger cell. Each search of the orbitals was also tried with a negligible U, of 10⁻⁶ eV, which can change where it ends. The crystal isn't compared with competing phases, since their orbitals weren't searched in that way. The ground state wasn't run with spin–orbit coupling, since such a run can't be started from chosen orbitals here."]}, "run_times": {"relaxation_and_ground_state": ["The learned potential PET-MAD, first guess at the structure, which DFT may not use (8 atoms): 13 s on 4 vCPUs (AMD EPYC).", "r²SCAN single point, 19 runs: from 42 s (8 atoms, 96 k-points, light settings) to 13 min (8 atoms, 240 k-points, spin-polarised) on 4 vCPUs (Intel Xeon), summing to 83 min.", "r²SCAN single point, 12 runs (spin-polarised): from 15 s (16 atoms, 56 k-points, light settings) to 98 s (32 atoms, 30 k-points, light settings) on 16 vCPUs, summing to 8.6 min.", "r²SCAN single point (8 atoms, 96 k-points, spin-polarised): 2.2 min on 8 vCPUs (Intel Xeon).", "r²SCAN relaxation, 2 runs (spin-polarised): 2.2 min (8 atoms, 96 k-points, 7 steps) and 18 min (16 atoms, 120 k-points, 2 steps) on 16 vCPUs (Intel Xeon).", "r²SCAN relaxation, 3 runs (8 atoms, spin-polarised): from 4.9 min (96 k-points, 6 steps) to 37 min (240 k-points, 4 steps) on 4 vCPUs (Intel Xeon), summing to 75 min.", "r²SCAN single point (8 atoms, 96 k-points, light settings): 13 s on 4 vCPUs (Intel Xeon).", "r²SCAN search for the lowest filling of the orbitals, 2 runs (8 atoms, 18 k-points, spin-polarised, light settings): 14 to 55 s each on 8 vCPUs (Intel Xeon).", "r²SCAN search for the lowest filling of the orbitals, 4 runs (spin-polarised, light settings): from 46 s (8 atoms, 18 k-points) to 12 min (16 atoms, 8 k-points) on 4 vCPUs (Intel Xeon), summing to 16 min.", "r²SCAN single point with band energies (16 atoms, 120 k-points, bands at 196 k-points, spin-polarised): 9.6 min on 16 vCPUs (Intel Xeon).", "r²SCAN single point with band energies (16 atoms, 120 k-points, bands at 68 k-points, spin-polarised): 22 min on 4 vCPUs (Intel Xeon).", "Together these used 24 vCPU-hours."]}}